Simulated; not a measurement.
{"formula": "Cr4Co8Al3Ge", "space_group": "R-3m", "property": "orbital make-up of the electronic states", "method": {"name": "r²SCAN, with Löwdin's projections of the states", "program": "our DFT code", "known_error": "In our tests on 61 crystals, our DFT code and VASP agreed within 0.05 eV on a centre and 1 point on a share nine times in ten, but another choice of orbitals often changes a share by 10 to 60% of itself, and typically moves a centre by 0.1 eV, or by 0.3 for an early metal's d and 0.7 for a metal's p."}, "notes": ["Our DFT code projects the states on free atoms' orbitals, made orthogonal by Löwdin's method, and our own script averages over energy, so counts and shares are approximate.", "A shell's centre is the mean energy of the middle 80% of its filled states, over all its element's atoms, and its marks are the means around their 10% and 90% points. Its count includes its share of the bonds, so a formally empty shell has one too.", "Energies are from the Fermi level, and states are counted down to −12 eV, or −17 for Cr 3d, Al 3p, Ge 4s and Ge 4p. A shell may have gaps between its marks, so its centre is a mean and needn't be a level. Weight in a distant band can pull a mark far out, and the centre too.", "Densities of states are of both spins, and are converged to about 5%, except beside narrow peaks and in dips. Those at the Fermi level are averaged over about 0.1 eV, so beside a steep edge they take in its tail.", "The rest of the states lies in shells that aren't named, such as most elements' outer s, or in no orbital, as between the atoms. Most metals' empty p shells aren't projected on, so their neighbours' counts and shares take in part of that weight.", "The remaining notes are on the crystal's structure and ground state.", "r²SCAN puts the magnetic metals Cr, Fe and Co too low in energy beside many of their compounds, so one that has been made can seem unstable, most of all where that element is among its competing phases.", "r²SCAN can give a metal moments that are too large, or that the real one lacks, and can choose the wrong order."], "caution": "The crystal's structure or ground state is in some doubt; see the notes after the results.", "structure": {"cell": {"a": 4.009, "c": 39.293}, "sites": [["Cr", "6c", 0, 0, 0.1243], ["Cr", "6c", 0, 0, 0.375], ["Co", "6c", 0, 0, 0.0623], ["Co", "6c", 0, 0, 0.1872], ["Co", "6c", 0, 0, 0.3126], ["Co", "6c", 0, 0, 0.4378], ["Al", "3a", 0, 0, 0], ["Al", "6c", 0, 0, 0.2501], ["Ge", "3b", 0, 0, 0.5]], "relaxed_in": "r²SCAN", "starting_structure": "a calculated one, made by putting other elements into a structure from the Materials Project or the Crystallography Open Database and relaxing it with the learned potential PET-OMat"}, "values": {"filled_shells": {"Cr 3d": {"electrons_per_atom": 5.2, "centre_eV": -1.96, "lower_mark_eV": -4.6, "upper_mark_eV": -0.3}, "Co 3d": {"electrons_per_atom": 7.9, "centre_eV": -1.94, "lower_mark_eV": -3.8, "upper_mark_eV": -0.7}, "Al 3p": {"electrons_per_atom": 2.5, "centre_eV": -3.57, "lower_mark_eV": -6.3, "upper_mark_eV": -1.1}, "Ge 4s": {"electrons_per_atom": 1.4, "centre_eV": -9.95, "lower_mark_eV": -11.3, "upper_mark_eV": -4.5}, "Ge 4p": {"electrons_per_atom": 3.2, "centre_eV": -4.52, "lower_mark_eV": -6.5, "upper_mark_eV": -1.6}}, "states_at_the_fermi_level_per_eV_per_atom": 0.46, "mean_states_per_eV_per_atom_in_ranges_from_the_fermi_level": {"−1.5 to 0 eV": 1.47, "−0.3 to 0 eV": 0.66, "0 to 0.3 eV": 0.54, "0 to 1.5 eV": 0.37}, "shares_at_the_fermi_level_percent": {"Cr 3d": 57, "Co 3d": 33, "Al 3p": 4, "Ge 4p": 2, "the rest": 4}, "states_at_the_fermi_level_per_eV_per_atom_of_its_element": {"Cr 3d": 1.05, "Co 3d": 0.31, "Al 3p": 0.1, "Ge 4s": 0.027, "Ge 4p": 0.12}}, "ground_state": {"method": "r²SCAN", "program": "our DFT code", "energy_above_hull_meV_per_atom": 50, "magnetic_order": "ferromagnetic", "kind_of_order_is_decided_in_this_method": false}, "notes_on_the_results": {"notes": ["Within 1.5 eV of the Fermi level the density of states, per eV and atom and averaged over about 0.1 eV, is highest (1.99) at −1.35 eV. Within 1.5 eV of the Fermi level it is lowest (0.25) at +0.55 eV.", "The remaining notes are on the crystal's structure and ground state.", "The magnetic order is undecided, since the lowest states are too close to rank with confidence."]}, "run_times": {"this_property": ["Our DFT code, r²SCAN single point with density of states (16 atoms, 10×10×10 k-mesh, 19×19×19 k-mesh for the density of states, spin-polarised): 6.2 min on 16 vCPUs (Intel Xeon)."]}}